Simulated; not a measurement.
{"title": "On bare β-Ga₂O₃(010), one Ga atom takes 3 acac", "sort": "removal by an acid", "process": "A model of a step in thermal atomic layer etching. Materials and reagents are varied systematically, so this pair needn't be a known or workable etch.", "surface": "bare β-Ga₂O₃(010). The reacting atom is one of the top Ga atoms, chosen for its low coordination. It starts with 3 O as neighbours.", "notation": "Each energy is that of its equation's right side less the left, so it's negative where energy is released. What isn't in square brackets is a gas. acac is acetylacetonate.", "series": [{"series": "On oxides, a metal atom takes 3 acac", "what_changes": "the surface", "here": "bare β-Ga₂O₃(010)"}, {"series": "On bare β-Ga₂O₃(010), one Ga atom takes 3 of an anionic ligand", "what_changes": "the ligand", "here": "acac"}, {"series": "On bare β-Ga₂O₃(010), one Ga atom takes one acac after another", "what_changes": "their number", "here": 3}, {"series": "On oxides, a metal atom takes as many acac as its valence", "what_changes": "the surface", "here": "bare β-Ga₂O₃(010)"}], "method": {"slab": "The slab was cut from the bulk crystal, with 6 planes, of which the lowest 2 are held. Its back is bare and relaxed. For this record DFT relaxed all but the 40 held atoms of the slab's 120 (Ga₄₈O₇₂), in a periodic cell of 11.59 by 12.21 Å at 104° (1.37 nm²) that is 27.5 Å high.", "dft": "Plane-wave PAW DFT in our DFT code, with a cutoff of 570 eV (around which the plane waves fade out), the Γ point alone, Gaussian smearing of 0.02 eV and a dipole correction. Each gas is one molecule in a box, at the same cutoff. Structures were converged on r²SCAN+rVV10's own forces, to 0.03 eV/Å unless a doubt says otherwise, by our optimiser, in which a learned potential only chooses the next point. Each energy is then a single point with a search for lower electronic states, magnetic ones included. The values in HSE06-D3(BJ), rev-vdW-DF2, RPBE and ωB97M-V are such single points on r²SCAN+rVV10's structures, and not those methods' own minima or saddles. RPBE has no dispersion term, so can put a state that dispersion binds, as it does a large adsorbed molecule, far too high.", "search": "Each changed surface was searched with the potential PET-MAD-S 1.6, learned from r²SCAN without spin, with D3(BJ) added, in 576 to 720 relaxations from random starts, short hot dynamics, ligands placed anew, hops of anions and hops of protons. Only forms in which every ligand is whole and bonded to the reacting atom, and no other metal atom has moved by over 1.6 Å, were counted. Those counts include a deeper search, from new starts and with more moves of anions, for the surface with 2 acac on its Ga atom and 2 H on its O atoms, the surface with 3 acac on its Ga atom and 3 H on its O atoms and the surface without its Ga atom and with 3 H in its place. The vacancy was also searched without the limit on moves, which gained 0.1 eV at most. Molecules' shapes and spins were searched with the learned potential OrbMol-v2. DFT relaxed the lowest one or few of each, and its own lowest is given. A lower form may exist.", "crystal": "The bulk crystal is Ga₂O₃ in the space group C2/m, relaxed in r²SCAN+rVV10, with a 7×7×4 mesh of k-points."}, "known_errors": ["This sort missed our check against whether acetylacetone etches oxide powders continuously, a little or not at all, which tests only an order. Over 9 cases, the energy of an atom's whole removal from one flat face in r²SCAN+rVV10 put 7 of 20 like pairs (35%) in the measured order, where the mark was 75% and chance gives 50%. So these energies alone don't tell which oxides an acid etches. No other acid was tested. Split afterwards, 4 of 6 pairs of one valence were right, but only 3 of the other 14. The likely reason is that these energies lack the entropy of the gas that is used up, and so favour a metal that takes more ligands.", "A search with twice the effort and another seed led DFT to a form of one of the changed surfaces over 0.1 eV lower in 11 of 46 repeated cases (by up to 1.33 eV). Those repeats were made without any deeper search. On halides, slabs with 1.5 to 2.1 times the atoms changed 12 cases' energies by 0.076 eV on average (2.1% of their mean size), and by at most 0.22. VASP, on the same structures and where it found the same total moments, changed 26 cases' energies by 0.035 eV on average (1.3% of their mean size), and by at most 0.18. A finer k-mesh changed 24 cases' energies by 0.007 eV on average (0.2% of their mean size), and by at most 0.08.", "With two or more ligands on the atom, one search alone can miss a far lower form. ", "Molecules and crystals passed our check of the changes between like cases, against measured or tabulated enthalpies, which include the vibrations that these energies lack. r²SCAN+rVV10's mean errors, with their shares of the enthalpies' mean size, were 0.17 eV (5%) for 19 sublimations of halides, 0.10 eV (9%) for 13 gaseous dimers and adducts, 0.31 eV (33%) for 9 gas reactions that each exchange two to four F for Cl (half of it from InF₃ alone) and 0.33 eV (35%) for 4 reactions that form gaseous acetylacetonates. In the first two groups its values mostly lie above the enthalpies. On r²SCAN+rVV10's structures the four shares were 4, 8, 50 and 52% in HSE06-D3(BJ); 11, 10, 39 and 46% in rev-vdW-DF2; 43, 42, 41 and 53% in RPBE; 4, 5, 35 and 24% in ωB97M-V.", "Energies are electronic ones, extrapolated to no smearing, with no zero-point, thermal or entropy terms and no spin–orbit coupling. They hold for this slab and coverage, and the slab's size wasn't varied for this case.", "These are differences between minima. No barrier was calculated, nor any decomposition of the ligands, and each gas is the one written molecule, though some would condense or form larger ones."], "doubts": ["Some of these results are doubtful; see the notes after them."], "values": [{"quantity": "energy to take up the last ligand from its acid", "definition": "[the surface with 2 acac on its Ga atom and 2 H on its O atoms] + Hacac → [the surface with 3 acac on its Ga atom and 3 H on its O atoms]", "eV": {"r²SCAN+rVV10": -2.29, "HSE06-D3(BJ)": -2.11, "rev-vdW-DF2": -1.72, "RPBE": 0.51, "ωB97M-V": -2.37}, "agreement": "The 4 methods with dispersion agree on the sign, and span 0.65 eV, or 28% of r²SCAN+rVV10's value. RPBE, without dispersion, has the opposite sign to r²SCAN+rVV10."}, {"quantity": "energy for the atom to leave with its ligands", "definition": "[the surface with 3 acac on its Ga atom and 3 H on its O atoms] → [the surface without its Ga atom and with 3 H in its place] + Ga(acac)₃", "eV": {"r²SCAN+rVV10": 4.45, "HSE06-D3(BJ)": 4.37, "rev-vdW-DF2": 3.51, "RPBE": -0.23, "ωB97M-V": 4.64}, "agreement": "The 4 methods with dispersion agree on the sign, and span 1.13 eV, or 25% of r²SCAN+rVV10's value. RPBE, without dispersion, has the opposite sign to r²SCAN+rVV10."}, {"quantity": "energy of the whole removal from this site", "definition": "[the starting surface] + 3 Hacac → [the surface without its Ga atom and with 3 H in its place] + Ga(acac)₃", "eV": {"r²SCAN+rVV10": -4.05, "HSE06-D3(BJ)": -3.8, "rev-vdW-DF2": -3.51, "RPBE": -3.03, "ωB97M-V": -4.07}, "agreement": "The 4 methods with dispersion agree on the sign, and span 0.56 eV, or 14% of r²SCAN+rVV10's value. RPBE, without dispersion, has the same sign as r²SCAN+rVV10."}, {"quantity": "energy of the whole removal from the bulk crystal", "definition": "[one Ga atom's share of the bulk crystal] + 3 Hacac → Ga(acac)₃ + 1.5 H₂O", "eV": {"r²SCAN+rVV10": -0.07, "HSE06-D3(BJ)": 0.08, "rev-vdW-DF2": 0.02, "RPBE": -0.11, "ωB97M-V": -0.14}, "agreement": "The 4 methods with dispersion disagree on the sign, and span 0.22 eV. RPBE, without dispersion, has the same sign as r²SCAN+rVV10."}], "notes": ["In the search for the surface with 2 acac on its Ga atom and 2 H on its O atoms, the learned potential met a form 0.13 eV below its own lowest, in which a ligand was no longer bonded to the reacting atom, and which DFT didn't calculate. That form was passed over, so the state may be metastable.", "With 2 acac, 1 of the surface's own O has changed site. That state's energy includes this, on which the methods can differ much.", "With 2 acac, the Ga atom has moved 3.5 Å from its site, and is already partly removed.", "With 3 acac, 1 of the surface's own O has changed site. That state's energy includes this, on which the methods can differ much.", "With 3 acac, the Ga atom has moved 3.5 Å from its site, and is already partly removed.", "Around the vacancy, 1 of the surface's own O has changed site. That state's energy includes this, on which the methods can differ much."], "states": {"about": "All of these are r²SCAN+rVV10's, unless a key names another method. An atom's number is its place in the cell, and a bonded neighbour is any atom within about 1.3 times the sum of the covalent radii. A slab's gap and edges are those of the whole thin slab at its k-points, surface states and underside included, so they aren't the material's own. Where a molecule has no bound empty level, its LUMO is a state of its box. The dipole is the whole cell's, and is positive where its positive end is on top. Numbers differ from state to state. Positions are those of the reacting atom, its ligands and their bonded neighbours, or of the atoms around a vacancy, with the vacuum along +z.", "each": [{"state": "the starting surface", "formula": "Ga₄₈O₇₂", "bonded_neighbours_Å": {"Ga104": "O111 1.73, O116 1.79, O98 1.83"}, "bonds_that_tie_it_to_the_surface_Å": {"Ga104": [1.73, 1.79, 1.83]}, "bader_charges_e": {"Ga104": 1.85}, "gap_eV": {"r²SCAN+rVV10": 1.92, "HSE06-D3(BJ)": 3.11}, "band_edges_from_the_vacuum_eV": {"r²SCAN+rVV10": {"highest_filled": -6.41, "lowest_empty": -4.48}, "HSE06-D3(BJ)": {"highest_filled": -7.19, "lowest_empty": -4.08}}, "dipole_e_Å": 0.0, "positions_Å": "O98 4.44 11.78 12.22; Ga104 4.29 10.41 13.43; O111 2.68 9.92 13.80; O116 5.84 9.57 13.76"}, {"state": "the surface with 2 acac on its Ga atom and 2 H on its O atoms", "formula": "Ga₄₈C₁₀H₁₆O₇₆", "other_starts_relaxed_by_dft_lie_higher_by_eV": [0.0, 0.12, 0.57, 0.66, 0.75, 0.94], "bonded_neighbours_Å": {"Ga104": "O116 1.90, O112 1.93, O137 1.95, O143 1.97, O129 1.98, O123 2.10", "H121": "O98 0.97", "H122": "O111 0.97"}, "bonds_that_tie_it_to_the_surface_Å": {"Ga104": [1.9, 1.93]}, "ligands'_bonds_to_metal_atoms_Å": ["acac: O123–Ga102 1.99, O123–Ga104 2.10, O129–Ga104 1.98", "acac: O137–Ga104 1.95, O143–Ga104 1.97"], "rise_from_its_starting_place_Å": 1.76, "bader_charges_e": {"Ga104": 2.05, "O123": -1.26, "O129": -1.23, "O137": -1.25, "O143": -1.26, "sum over the ligands": -1.35}, "gap_eV": {"r²SCAN+rVV10": 2.01, "HSE06-D3(BJ)": 3.2}, "dipole_e_Å": 1.34}, {"state": "the surface with 3 acac on its Ga atom and 3 H on its O atoms", "formula": "Ga₄₈C₁₅H₂₄O₇₈", "other_starts_relaxed_by_dft_lie_higher_by_eV": [0.13, 0.22, 2.17, 2.17, 2.29, 2.4], "bonded_neighbours_Å": {"Ga104": "O116 1.91, O112 1.91, O142 1.94, O128 1.95, O158 2.01, O136 2.13", "H121": "O98 0.98", "H150": "O111 0.97", "H151": "O118 1.01"}, "bonds_that_tie_it_to_the_surface_Å": {"Ga104": [1.91, 1.91]}, "ligands'_bonds_to_metal_atoms_Å": ["acac: O122–Ga108 1.94, O128–Ga104 1.95", "acac: O136–Ga102 1.98, O136–Ga104 2.13, O142–Ga104 1.94", "acac: O152–Ga107 2.01, O158–Ga104 2.01, O158–Ga108 2.18"], "rise_from_its_starting_place_Å": 1.71, "bader_charges_e": {"Ga104": 2.07, "O122": -1.26, "O128": -1.27, "O136": -1.26, "O142": -1.23, "O152": -1.24, "O158": -1.28, "sum over the ligands": -2.08}, "gap_eV": {"r²SCAN+rVV10": 2.06, "HSE06-D3(BJ)": 3.25}, "band_edges_from_the_vacuum_eV": {"r²SCAN+rVV10": {"highest_filled": -4.62, "lowest_empty": -2.57}, "HSE06-D3(BJ)": {"highest_filled": -5.42, "lowest_empty": -2.17}}, "dipole_e_Å": 1.36, "positions_Å": "O98 4.36 11.78 12.31; Ga102 7.20 13.14 13.57; Ga104 7.30 10.07 15.14; Ga107 11.41 7.72 13.54; Ga108 5.70 8.01 13.64; O111 11.40 11.95 14.89; O112 8.66 10.21 13.80; O116 6.09 9.91 13.68; O118 5.95 6.04 13.75; H121 4.93 11.30 12.95; O122 4.36 8.04 15.03; C123 3.43 8.76 15.50; C124 2.14 8.05 15.79; C125 3.53 10.11 15.86; C126 4.68 10.79 16.26; C127 4.54 12.23 16.65; O128 5.83 10.23 16.41; H129 2.25 7.61 16.78; H130 1.99 7.22 15.10; H131 1.29 8.74 15.82; H132 2.59 10.63 16.02; H133 3.53 12.48 16.95; H134 4.77 12.85 15.77; H135 5.24 12.47 17.45; O136 7.34 12.19 15.30; C137 7.75 12.85 16.35; C138 7.46 14.32 16.40; C139 8.45 12.26 17.38; C140 8.91 10.93 17.41; C141 9.91 10.52 18.45; O142 8.59 10.03 16.59; H143 8.07 14.81 15.63; H144 7.71 14.73 17.37; H145 6.41 14.50 16.16; H146 8.76 12.91 18.19; H147 10.88 10.42 17.96; H148 9.65 9.53 18.84; H149 10.00 11.24 19.26; H150 10.88 12.75 15.08; H151 6.93 5.92 13.95; O152 10.15 7.88 15.10; C153 9.94 7.10 16.07; C154 11.08 6.33 16.67; C155 8.68 6.91 16.68; C156 7.43 7.30 16.23; C157 6.21 6.83 16.96; O158 7.24 8.06 15.18; H159 11.72 7.02 17.21; H160 11.66 5.88 15.86; H161 10.74 5.56 17.36; H162 8.67 6.27 17.55; H163 5.65 7.70 17.30; H164 6.47 6.19 17.80; H165 5.56 6.30 16.26"}, {"state": "Hacac", "formula": "C₅H₈O₂", "bonded_neighbours_Å": {"H1": "O8 1.03"}, "bader_charges_e": {"H1": 0.65, "O8": -1.2}}, {"state": "the surface without its Ga atom and with 3 H in its place", "formula": "Ga₄₇H₃O₇₂", "other_starts_relaxed_by_dft_lie_higher_by_eV": [0.09, 0.23], "bonded_neighbours_Å": {"H120": "O98 0.98", "H121": "O110 0.97", "H122": "O115 0.97", "O98": "H120 0.98, Ga64 1.88, Ga88 1.96", "O115": "H122 0.97, Ga107 1.87, Ga86 2.17", "Ga85": "O99 1.89, O71 1.91, O93 1.95, O75 1.95, O114 1.97", "Ga88": "O109 1.82, O70 1.94, O98 1.96, O96 1.98, O113 2.21", "Ga86": "O111 1.84, O72 1.92, O94 2.00, O100 2.02, O115 2.17", "Ga101": "O109 1.77, O112 1.84, O99 1.89, O110 1.98", "O110": "H121 0.97, Ga103 1.92, Ga101 1.98", "Ga103": "O111 1.78, O97 1.87, O114 1.88, O110 1.92"}, "gap_eV": {"r²SCAN+rVV10": 1.98, "HSE06-D3(BJ)": 3.16}, "dipole_e_Å": 0.21, "positions_Å": "Ga85 4.27 -1.89 12.07; Ga86 -1.05 -1.86 12.46; Ga88 6.83 1.89 12.49; O98 7.34 0.01 12.24; Ga101 4.10 1.10 13.76; Ga103 1.73 -1.05 13.75; O110 2.80 0.09 14.86; O115 -2.55 -2.35 13.94; H120 8.28 -0.10 12.50; H121 2.26 0.84 15.15; H122 -1.97 -2.25 14.71"}, {"state": "Ga(acac)₃", "formula": "GaC₁₅H₂₁O₆", "bonded_neighbours_Å": {"Ga1": "O16 1.95, O22 1.95, O2 1.96, O30 1.96, O36 1.96, O8 1.96"}, "bader_charges_e": {"Ga1": 2.09, "O2": -1.23, "O8": -1.24, "O16": -1.23, "O22": -1.23, "O30": -1.24, "O36": -1.23}, "homo_lumo_gap_eV": {"r²SCAN+rVV10": 3.7, "HSE06-D3(BJ)": 4.53}, "positions_Å": "Ga1 10.62 9.77 10.06; O2 10.84 8.56 8.54; C3 10.01 7.67 8.16; C4 10.48 6.82 7.02; C5 8.75 7.45 8.71; C6 8.19 8.21 9.75; C7 6.81 7.90 10.24; O8 8.77 9.18 10.34; H9 11.41 6.33 7.30; H10 9.75 6.07 6.73; H11 10.70 7.46 6.16; H12 8.15 6.66 8.30; H13 6.84 7.70 11.31; H14 6.18 8.79 10.10; H15 6.36 7.06 9.72; O16 12.47 10.35 9.83; C17 12.85 11.38 9.20; C18 14.33 11.63 9.24; C19 12.02 12.26 8.49; C20 10.64 12.11 8.36; C21 9.86 13.10 7.55; O22 9.95 11.18 8.89; H23 14.62 12.53 8.71; H24 14.85 10.77 8.81; H25 14.65 11.71 10.28; H26 12.49 13.10 8.00; H27 9.10 13.56 8.19; H28 9.33 12.57 6.76; H29 10.49 13.87 7.11; O30 10.40 10.99 11.57; C31 10.49 10.68 12.80; C32 10.17 11.79 13.76; C33 10.87 9.43 13.30; C34 11.24 8.34 12.50; C35 11.66 7.05 13.15; O36 11.25 8.33 11.23; H37 10.29 11.49 14.80; H38 9.14 12.11 13.59; H39 10.81 12.64 13.55; H40 10.91 9.30 14.37; H41 11.65 7.11 14.24; H42 12.67 6.80 12.81; H43 11.00 6.25 12.81"}, {"state": "H₂O", "formula": "H₂O", "bonded_neighbours_Å": {"H1": "O2 0.96"}, "bader_charges_e": {"H1": 0.57, "O2": -1.14}}]}, "notes_on_the_results": {"doubts": ["In the surface with 2 acac on its Ga atom and 2 H on its O atoms the ligands come within 2.6 Å of their periodic images, so its energy is that of a crowded layer.", "In the surface with 3 acac on its Ga atom and 3 H on its O atoms the ligands come within 2.2 Å of their periodic images, so its energy is that of a crowded layer."]}, "run_times": ["r²SCAN+rVV10 relaxation in our DFT code, with the learned potential PET-MAD choosing the steps, 21 runs (120 to 165 atoms): 57 to 339 s each on 16 vCPUs (AMD EPYC, Intel Xeon).", "r²SCAN+rVV10 single point in our DFT code, with a search for lower electronic states, 21 runs (120 to 165 atoms): 66 to 234 s each on 16 vCPUs (AMD EPYC, Intel Xeon).", "search for low forms with the learned potential PET-MAD and D3(BJ), 9 runs (122 to 165 atoms): 1,734 to 5,301 s each on 16 vCPUs (AMD EPYC, Intel Xeon).", "search for low forms with the learned potential PET-MAD and D3(BJ) (120 atoms): 2,287 s on 32 vCPUs (AMD EPYC).", "rev-vdW-DF2 single point in our DFT code, with a search for lower electronic states, 5 runs (120 to 165 atoms): 42 to 113 s each on 16 vCPUs (AMD EPYC, Intel Xeon).", "RPBE single point in our DFT code, with a search for lower electronic states, 5 runs (120 to 165 atoms): 30 to 99 s each on 16 vCPUs (AMD EPYC).", "HSE06-D3(BJ) single point in our DFT code, with a search for lower electronic states, 2 runs (120 to 122 atoms): 12 to 14 s each on one H200.", "ωB97M-V single point in our DFT code, with a search for lower electronic states, 2 runs (120 to 122 atoms): 27 to 41 s each on one H200.", "HSE06-D3(BJ) single point in our DFT code, with a search for lower electronic states, 2 runs (150 to 165 atoms): 674 to 905 s each on 16 vCPUs (AMD EPYC 9755, Intel Xeon).", "ωB97M-V single point in our DFT code, with a search for lower electronic states, 2 runs (150 to 165 atoms): 1,993 to 2,159 s each on 16 vCPUs (Intel Xeon).", "search for a molecule's low forms with the learned potential OrbMol-v2, 3 runs (3 to 43 atoms): 8 to 358 s each on 8 vCPUs (AMD EPYC).", "r²SCAN+rVV10 relaxation of a molecule in our DFT code, with the learned potential OrbMol-v2 choosing the steps, 3 runs (3 to 43 atoms): 14 to 79 s each on 16 vCPUs (AMD EPYC).", "r²SCAN+rVV10 single point of a molecule in our DFT code, with a search for lower electronic states, 2 runs (3 to 15 atoms): 32 to 48 s each on 8 vCPUs (AMD EPYC).", "rev-vdW-DF2 single point of a molecule in our DFT code, with a search for lower electronic states, 2 runs (3 to 15 atoms): 18 to 30 s each on 8 vCPUs (AMD EPYC).", "RPBE single point of a molecule in our DFT code, with a search for lower electronic states, 2 runs (3 to 15 atoms): 11 to 18 s each on 8 vCPUs (AMD EPYC).", "HSE06-D3(BJ) single point of a molecule in our DFT code, with a search for lower electronic states, 2 runs (15 to 43 atoms): 13 to 15 s each on one H200.", "ωB97M-V single point of a molecule in our DFT code, with a search for lower electronic states, 2 runs (15 to 43 atoms): 21 to 34 s each on one H200.", "ωB97M-V single point in our DFT code, with a search for lower electronic states (122 atoms): 35 s on one H100.", "r²SCAN+rVV10 single point of a molecule in our DFT code, with a search for lower electronic states (43 atoms): 74 s on 16 vCPUs (AMD EPYC).", "rev-vdW-DF2 single point of a molecule in our DFT code, with a search for lower electronic states (43 atoms): 44 s on 16 vCPUs (AMD EPYC).", "RPBE single point of a molecule in our DFT code, with a search for lower electronic states (43 atoms): 26 s on 16 vCPUs (AMD EPYC).", "HSE06-D3(BJ) single point in our DFT code, with a search for lower electronic states (122 atoms): 21 s on one H100.", "HSE06-D3(BJ) single point of a molecule in our DFT code, with a search for lower electronic states (3 atoms): 20 s on 8 vCPUs (AMD EPYC).", "ωB97M-V single point of a molecule in our DFT code, with a search for lower electronic states (3 atoms): 66 s on 8 vCPUs (AMD EPYC).", "r²SCAN+rVV10 single point of the bulk crystal in our DFT code, with a search for lower electronic states (10 atoms): 12 s on 16 vCPUs (AMD EPYC).", "rev-vdW-DF2 single point of the bulk crystal in our DFT code, with a search for lower electronic states (10 atoms): 10 s on 16 vCPUs (AMD EPYC).", "RPBE single point of the bulk crystal in our DFT code, with a search for lower electronic states (10 atoms): 10 s on 16 vCPUs (AMD EPYC).", "HSE06-D3(BJ) single point of the bulk crystal in our DFT code, with a search for lower electronic states (10 atoms): 19 s on one H100.", "ωB97M-V single point of the bulk crystal in our DFT code, with a search for lower electronic states (10 atoms): 25 s on one H100."]}